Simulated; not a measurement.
{"formula": "MgCd4S5", "space_group": "I-4", "property": "point defect", "of": {"defect": "Al on Mg's site"}, "method": {"name": "HSE06 supercell at one k-point, with the atoms held where r²SCAN+rVV10 left them after a search in PBEsol, and corrected for its size", "program": "VASP 6.6.1, with our DFT code for the band gap and the permittivities, and pydefect 0.10.1 for the correction"}, "notes": ["Charges from +1 to −1 were calculated, in a supercell of 50 atoms whose images lie 10.9 Å apart. There, at one mean-value k-point, away from Γ, VASP relaxed ten defect structures with PBEsol, and then, with r²SCAN+rVV10, the best at each charge that the defect held. A relaxation stops, often at its first step in the second functional, once it is predicted to gain under 4 meV more in the first or 8 meV in the second, and that gain is counted. One that runs out of steps may have up to 50 meV left. The size correction (after Kumagai and Oba) uses a static permittivity of 8.2.", "Only the nearest neighbours are listed, so longer bonds may be left out.", "The remaining notes are on the crystal's structure and ground state.", "The gap in r²SCAN+rVV10 is typically 20 to 30% too narrow, by our tests."], "caution": "Some of these results are doubtful; see the notes after them.", "values": {"host_band_gap_eV": 2.58, "stable_charges": [1, 0], "transition_levels": [{"charges": "+1/0", "above_valence_band_eV": 2.54, "below_conduction_band_eV": 0.04, "kind": "shallow donor"}]}, "structure": {"cell": {"a": 9.181, "c": 5.81}, "sites": [["Mg", "2a", 0, 0, 0], ["Cd", "8g", 0.1005, 0.2981, 0.5008], ["S", "2c", 0, 0.5, 0.25], ["S", "8g", 0.0966, 0.8053, 0.7585]], "relaxed_in": "r²SCAN+rVV10", "starting_structure": "a calculated one, made by putting other elements into a structure from the Materials Project or the Crystallography Open Database and relaxing it with the learned potential PET-OMat"}, "ground_state": {"method": "r²SCAN+rVV10", "program": "our DFT code", "energy_above_hull_meV_per_atom": 14, "magnetic_order": "none"}, "notes_on_the_results": {"notes": ["VASP then ran HSE06 on two of the defect's structures and on the perfect cell, with the atoms held. Those are the states that were stable in r²SCAN or might become so, and the hybrid hasn't tested any other charge. The valence-band top is the perfect cell's highest level, moved by r²SCAN's step from its k-point to the true top, and the gap of 2.6 eV is HSE06's by our DFT code.", "As the Fermi level rises through the gap, the defect's charge goes from +1 to 0. (+1/0) is shallow: no deeper state of its electron was found, and a hydrogen-like model with a calculated band mass of 0.2 free-electron masses binds it by roughly 0.04 eV. No negative state was found to be stable in the gap.", "Counting from the valence-band top, the study from r²SCAN+rVV10's energies, in the same gap, has (+1/0) shallow, about 0.04 eV from the conduction-band bottom by a hydrogen-like model.", "At a charge of +1, it has 4 S at 2.28 Å, where Mg had 4 S at 2.44 Å.", "In HSE06 some of the charge is in a band at a charge of 0, so that state is left out.", "At a charge of −1 the extra electrons spread widely from each of the search's usual starting structures that settled in PBEsol, whose conduction band lies too low. So three distorted starting structures were relaxed again at a k-point where that band lies 0.99 eV higher. The lowest structure that kept those electrons localised was relaxed in r²SCAN+rVV10 at the usual k-point, and kept them there too.", "These further numbers aren't settled. A state at a charge of 0 isn't counted, since some of the charge is in a band. If it is counted, then by HSE06's own states, at +1 and 0, (+1/0) lies 0.44 eV inside the conduction band. The energy of so spread an electron depends on the cell. At its one k-point, the perfect crystal's lowest empty level lies 0.85 eV above the conduction-band bottom, and the electron gains up to 0.11 eV by exchange with itself.", "A shallow level's depth isn't the hybrid's own, since the model takes its mass and permittivity from the study in r²SCAN. HSE06 often makes so wide a gap too narrow, by a few tenths of an eV or, in the widest, by over 2 eV, so levels may lie further from one edge or both than is given, and one just inside the true gap may be missed."], "on_the_method": {"known_error": "Twenty donors' levels were 0.13 eV from measured ones on average, but the eight deeper than 0.1 eV were 0.3 off and the worst 1.2."}}, "run_times": {"this_property": ["Our DFT code, r²SCAN single point, 2 runs (10 atoms): 8 s (45 k-points) and 16 s (160 k-points) on 4 vCPUs (AMD EPYC).", "Our DFT code, r²SCAN single point with band energies, 2 runs (10 atoms, 45 k-points): 8 s (bands at 3 k-points) and 15 s (bands at 42 k-points) on 4 vCPUs (AMD EPYC).", "Our DFT code, HSE06 single point (10 atoms, 45 k-points): 36 s on 16 vCPUs (AMD EPYC).", "Our DFT code, r²SCAN single point with band energies (10 atoms, 5×5×5 k-mesh, bands at 4 k-points): 12 s on 4 vCPUs (AMD EPYC).", "Our DFT code, r²SCAN DFPT Γ-point phonons, permittivity and Born charges with their ground state (10 atoms, 81 k-points, further k-points of its own for the field's response): 50 s on 16 vCPUs (AMD EPYC).", "pydefect, finite-size charge corrections, 11 runs: 2 to 3 s each on 4 vCPUs, summing to 26 s.", "Its runs, timed or not, include those on the perfect crystal, and the semilocal search for the defect's structures."]}}